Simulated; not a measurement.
{"formula": "KTlAl2Cl8", "space_group": "R-3", "property": "orbital make-up of the electronic states", "method": {"name": "r²SCAN+rVV10, with Löwdin's projections of the states", "program": "our DFT code", "known_error": "In our tests on 61 crystals, our DFT code and VASP agreed within 0.05 eV on a centre and 1 point on a share nine times in ten, but another choice of orbitals often changes a share by 10 to 60% of itself, and typically moves a centre by 0.1 eV, or by 0.3 for an early metal's d and 0.7 for a metal's p."}, "notes": ["Our DFT code projects the states on free atoms' orbitals, made orthogonal by Löwdin's method, and our own script averages over energy, so counts and shares are approximate.", "A shell's centre is the mean energy of the middle 80% of its filled states, over all its element's atoms, and its marks are the means around their 10% and 90% points. Its count includes its share of the bonds, so a formally empty shell has one too.", "Energies are from the valence-band top, and states are counted down to −17 eV. A shell may have gaps between its marks, so its centre is a mean and needn't be a level. Weight in a distant band can pull a mark far out, and the centre too.", "The shares of the highest filled and the lowest empty state are means over any states that are degenerate with them. Those within 0.3 eV can differ, since a flatter band nearby can outweigh that state.", "The rest of the states lies in shells that aren't named, such as most elements' outer s, or in no orbital, as between the atoms. Most metals' empty p shells aren't projected on, so their neighbours' counts and shares take in part of that weight.", "These states are calculated without spin–orbit coupling, which would split Tl 6p.", "The remaining notes are on the crystal's structure and ground state.", "Without spin–orbit coupling, the gap in r²SCAN+rVV10 of a halide of Tl or Pb is typically about 10% too narrow.", "With spin–orbit coupling a gap in r²SCAN+rVV10 is usually too narrow, so it needn't be nearer the real one than the gap without."], "values": {"filled_shells": {"K 3p": {"electrons_per_atom": 6.0, "centre_eV": -11.11, "lower_mark_eV": -11.1, "upper_mark_eV": -11.1}, "Tl 6s": {"electrons_per_atom": 2.0, "centre_eV": -2.24, "lower_mark_eV": -3.3, "upper_mark_eV": -0.2}, "Tl 6p": {"electrons_per_atom": 0.6, "centre_eV": null, "lower_mark_eV": null, "upper_mark_eV": -0.8}, "Al 3p": {"electrons_per_atom": 1.5, "centre_eV": null, "lower_mark_eV": null, "upper_mark_eV": -1.7}, "Cl 3p": {"electrons_per_atom": 5.5, "centre_eV": -1.22, "lower_mark_eV": -3.1, "upper_mark_eV": -0.2}}, "shares_within_0.3_eV_of_the_valence_band_top_percent": {"Cl 3p": 94, "Tl 6s": 5, "the rest": 1}, "shares_within_0.3_eV_of_the_conduction_band_bottom_percent": {"Tl 6p": 84, "Cl 3p": 7, "Al 3p": 1, "the rest": 9}, "shares_of_the_highest_filled_state_percent": {"Cl 3p": 93, "Tl 6s": 7, "the rest": 1}, "shares_of_the_lowest_empty_state_percent": {"Tl 6p": 82, "Cl 3p": 6, "Al 3p": 1, "the rest": 11}}, "structure": {"cell": {"a": 6.6, "c": 26.787}, "sites": [["K", "3a", 0, 0, 0], ["Tl", "3b", 0, 0, 0.5], ["Al", "6c", 0, 0, 0.2411], ["Cl", "6c", 0, 0, 0.1613], ["Cl", "18f", -0.0003, 0.3982, 0.9347]], "relaxed_in": "r²SCAN+rVV10", "starting_structure": "a calculated one from the Alexandria database"}, "ground_state": {"method": "r²SCAN+rVV10", "program": "our DFT code", "energy_above_hull_meV_per_atom": 9, "magnetic_order": "none"}, "notes_on_the_results": {"notes": ["Part of Tl 6p lies far down, among the s bands, which pull its lower mark down to −13.9 eV, and can pull its centre too, which comes out at −3.64 eV, so neither is given as a value.", "Part of Al 3p lies far down, among the s bands, which pull its lower mark down to −13.6 eV, and can pull its centre too, which comes out at −6.99 eV, so neither is given as a value.", "The highest energy at which K 3p holds most of the states is −11.08 eV, and the next band begins 2.15 eV above that."]}, "run_times": {"this_property": ["Our DFT code, r²SCAN+rVV10 single point with density of states (12 atoms, 5×5×5 k-mesh, 10×10×10 k-mesh for the density of states): 41 s on 16 vCPUs (Intel Xeon)."]}}